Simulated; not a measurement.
{"formula": "BaZnF4", "space_group": "Cmc2_1", "property": "point defect", "of": {"defect": "Y on Ba's site"}, "method": {"name": "r²SCAN supercell at one k-point, searched from several starting structures in PBEsol, corrected for its size, and set against HSE06's band edges", "program": "VASP 6.6.1, with our DFT code for the band edges and the permittivity, and pydefect 0.10.1 for the correction"}, "notes": ["Charges from +1 to −1 were calculated, in a supercell of 48 atoms whose images lie 9.5 Å apart. There, at one mean-value k-point, away from Γ, VASP relaxed twelve defect structures with PBEsol, and then, with r²SCAN, the best at each charge that the defect held. A relaxation stops, often at its first step in the second functional, once it is predicted to gain under 4 meV more in the first or 8 meV in the second, and that gain is counted. One that runs out of steps may have up to 50 meV left. The size correction (after Kumagai and Oba) uses a static permittivity of 9.7 to 16.3 by axis.", "This Y has its usual valence at a charge of +1, so at −1 the last electrons may be trapped on the host's atoms beside it. Only the nearest neighbours are listed, so longer bonds may be left out. Where Y has a partly filled d shell, its levels are less sure, since r²SCAN misplaces such a shell. HSE06 often makes so wide a gap too narrow, by a few tenths of an eV or, in the widest, by over 2 eV, so levels may lie further from one edge or both than is given, and one just inside the true gap may be missed. The edges' error also passes into the formation energies of charged states, and of those with a shallow or localised carrier.", "The remaining notes are on the crystal's structure and ground state.", "The gap of a halide in r²SCAN is typically 25 to 35% too narrow, by our tests."], "caution": "Some of these results are doubtful; see the notes after them.", "structure": {"cell": {"a": 4.212, "b": 14.497, "c": 5.823}, "sites": [["Ba", "4a", 0, 0.1463, 0], ["Zn", "4a", 0, 0.4122, 0.0375], ["F", "4a", 0, 0.0777, 0.5483], ["F", "4a", 0, 0.3012, 0.2394], ["F", "4a", 0, 0.3312, 0.767], ["F", "4a", 0, 0.4718, 0.3615]], "relaxed_in": "r²SCAN", "starting_structure": "a measured one from the Crystallography Open Database"}, "values": {"host_band_gap_eV": 7.14, "stable_charges": [1, -1], "transition_levels": [{"charges": "+1/-1", "above_valence_band_eV": 5.59, "below_conduction_band_eV": 1.55}], "formation_energy_with_fermi_level_at_valence_band_top_eV": {"+1": -3.52, "-1": 7.65}, "formation_energy_with_fermi_level_in_mid_gap_eV": 0.05, "growth_for_these_energies": {"favours_the_defect": "most", "chemical_potentials_from_elements_at_0_K_eV": {"Y": -6.4, "Ba": -4.64}, "in_equilibrium_with": ["elemental Zn", "solid BaF₂ from the Materials Project", "solid Ba₆Zn₇F₂₆ from the Materials Project", "solid Ba₄Y₃F₁₇ from the Materials Project"]}}, "ground_state": {"method": "r²SCAN", "program": "our DFT code", "energy_above_hull_meV_per_atom": 2, "magnetic_order": "none"}, "notes_on_the_results": {"notes": ["Aligned by the mean electrostatic potential, HSE06's valence-band top lies 1.31 eV below r²SCAN's, and its conduction-band bottom 0.45 eV above r²SCAN's, whose gap is 5.37 eV with the supercell's settings. Unless it is said below, a deep level stays put while those edges move, so its depth changes by that edge's shift.", "The level (+1/−1) takes more than one electron at once (negative U), and there the charge 0 lies 0.41 eV higher with its electron self-trapped (and its self-interaction taken out).", "At a charge of +1, it has 7 F at 2.24 to 2.36 Å, where Ba had 9 F at 2.64 to 3.00 Å (of which 2 F are now 3.60 Å away), and lies 0.7 Å off the site, and 3 F atoms have moved 0.6 to 0.7 Å towards the defect's site. At a charge of −1, it has 8 F at 2.08 to 2.46 Å, where Ba had 9 F at 2.64 to 3.00 Å (of which 1 F is now 3.46 Å away), and lies 0.4 Å off the site, and one F atom has moved 2.4 Å off its site.", "These energies put the crystal 2 meV per atom above its competing phases of other formulas, which is within the functional's error, so it is taken as level with them, which narrows the chemical potentials' range or fixes them.", "The following capture's numbers are only for information, and aren't settled, since one of its two states is never stable. At a charge of 0 the defect can capture a hole from the valence-band top, which frees 6.00 eV. The atoms then move, by 7.2 amu^½ Å in mass-weighted distance, and give 2.99 eV to phonons, so the emission peaks at 3.00 eV. Of that relaxation, 0.67 eV is the correction for the cell's size, mostly for the ions' polarisation beyond it. The motion and its forces are only those within the cell. By the forces that set off that motion, the phonons' mean energy is 30 meV, and so the Huang–Rhys factor is 101. That makes the band 0.70 eV wide at half its height in the cold, and 0.97 eV at 300 K. The two states' parabolas cross 0.75 eV up, which is the classical barrier to capture without light. Any error in HSE06's gap passes into these energies. This capture is at the level (+1/0), 6.00 eV above the valence-band top and 1.14 eV below the conduction-band bottom. That isn't among the levels above, since the state at a charge of 0 misses being stable by 0.41 eV where it comes nearest. In that state the electron traps itself. 57% of its orbital is on one Zn, with 16% in all on two F nearby. The Zn's 6 bonds to F, of 1.96 to 2.15 Å, lengthen by between 0.06 and 0.61 Å. The Zn moves 0.34 Å relative to those neighbours.", "At a charge of −1 at least one starting structure didn't settle, or rearranged the whole cell, and is left out.", "With the Fermi level at the valence-band top, the formation energy is 2.47 eV at a charge of 0. By these runs that charge is never stable.", "F₂ is taken as no richer than at 1000 K and 1 bar, and all else is at 0 K. With the Fermi level less than 3.52 eV above the valence-band top its energy is below zero, so it would form until it had pushed the Fermi level back."], "on_the_method": {"known_error": "Twenty donors' levels were 0.15 eV from measured ones on average, but the seven deeper than 0.1 eV were 0.4 off and the worst 1.4; formation energies were 0.5 eV off for Schottky and Frenkel pairs, nearly all in halides, and a like calculation of neutral oxygen vacancies was 0.8 eV off."}}, "run_times": {"this_property": ["Our DFT code, r²SCAN single point (12 atoms, 48 k-points): 11 s on 4 vCPUs (AMD EPYC).", "Our DFT code, HSE06 single point with band energies (12 atoms, 36 k-points, bands at 3 k-points): 51 s on 16 vCPUs (AMD EPYC).", "Our DFT code, r²SCAN single point with band energies (12 atoms, 135 k-points, bands at 4 k-points): 13 s on 4 vCPUs (AMD EPYC).", "Our DFT code, r²SCAN DFPT Γ-point phonons, permittivity and Born charges with their ground state (12 atoms, 48 k-points, further k-points of its own for the field's response): 24 s on 16 vCPUs (AMD EPYC).", "pydefect, finite-size charge corrections, 16 runs: 2 to 3 s each on 4 vCPUs (AMD EPYC), summing to 33 s.", "Its runs, timed or not, include those on the perfect crystal, and any on an element, but not those behind its hull of competing phases."]}}